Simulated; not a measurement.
{"case": "Cd in place of Al or Ga at the interface of AlAs on GaAs(001)", "method": "The results below are calculated by density functional theory, and not measured. Each follows the name of its functional. The learned potential PET-MAD relaxed 72 starting structures. From its lowest and displacements of the best, r²SCAN in our DFT code (PAW, 500 eV, Gaussian smearing of 0.1 eV) relaxed 18 to 0.02 eV/Å on a shifted 3×3 k-mesh, and gave the listed sites' values on 7×7. The cell keeps the clean superlattice's size. HSE06, also in our DFT code, ran on the whole cell at r²SCAN's structures. Its value is its difference from r²SCAN on 2×2, added to r²SCAN's. Taking that on 2×2 with another shift instead moves the energies and shifts that are given by up to 0.02 eV. For 4 of HSE06's sites our DFT code warned that a state with a gap or unpaired electrons might lie lower, which wasn't pursued. Band edges are the bulk crystal's in the same functional, placed in the cell by the potential at its atoms. For the lower density, only each region's lowest site, and any undistorted rival of a distorted one, were relaxed again by r²SCAN in a wider cell, with spin where they had it and values on 4×4. The meshes leave a change of under about 0.03 eV between the densities unresolved. A site has spin only where a moment is given. Nothing has spin–orbit coupling.", "check_against_measurements": "Eight partition energies, of B, P and As between Si or Ge and SiGe and of Be and Zn at junctions on GaAs and InP, were compared with values worked out from measured concentrations, after scaling to the measured alloy where that differed. r²SCAN had the preferred side right in all eight and missed them by 0.05 eV (root mean square), and HSE06 by 0.07 eV, against 0.12 eV for guessing no preference. Arsenic was tested only against Ge, and the values on Si are means over two ordered alloys, of which that with 25% Ge gave P no preference. No measurement tested the segregation energies to the interface itself, the shifts, the offsets, any interstitial, any other dopant or host, or any other sort of junction.", "numerical_checks": "In 13 cases at such junctions, r²SCAN single points in VASP came within 0.02 eV of our DFT code's for one segregation energy each and any shift, and a finer k-mesh moved those by up to 0.02 eV. A longer search found no lower site for that energy. In eight more, with Li, Na, Cu, Br, Tl, Pb, Sc and Cd, r²SCAN in VASP came within 0.03 eV.", "limits": "This is one ordered interface at 0 K, with one dopant atom in each cell. It has no steps, dislocations, vacancies, clusters or second phases, which can dominate a real sample, and nothing tests whether so much of the dopant would dissolve.", "interface": "Calculated figures here are r²SCAN's, unless another method is named. The cell is a coherent (001) superlattice of 28 Å of GaAs and 28 Å of AlAs, in the zinc-blende structure, at r²SCAN's lattice constant of GaAs (a = 5.667 Å). The AlAs is compressed by 0.2% in the plane. The two crystals share a plane of As at each interface, which is counted with the crystal below it. The atoms and the period were relaxed in r²SCAN from the ideal lattice's sites. No intermixed or stepped interface was tried, and there are no dislocations.", "definitions": "The segregation energy is that of the cell with Cd on the lowest site found at the interface, less that with it on the lowest found in one side's interior, both in place of Al or Ga. It is negative where the dopant prefers the interface, which reaches from about 4.5 Å under the boundary to 3.6 Å over it. The boundary is the height at which GaAs, below, meets AlAs. The energies in sites count from that lowest site at the interface. Every cell is neutral and has one dopant, so in an interior too the dopants form a sheet. Its carriers can pass to the other side, 1 to 2 nm away, so that reference isn't a bulk crystal's at a set Fermi level. The shift is the rise that the dopant gives to the bands of AlAs against those of GaAs, from the electrostatic potential at each side's deep atoms, followed along its slope to the boundary. Only one of the cell's two interfaces is doped. An offset is the edge of AlAs less that of GaAs. Sites that replace different atoms are compared at the chemical potentials that the crystals GaAs and AlAs set. It wasn't tried in place of As or as an interstitial, where it may lie lower.", "dopant_density_in_1e14_per_cm2": 1.56, "segregation_energy_eV": {"from the interior of GaAs": {"r2SCAN": 0.03, "HSE06": 0.03}, "from the interior of AlAs": {"r2SCAN": -0.07, "HSE06": -0.07}}, "band_offset_shift_eV": {"r2SCAN": null, "HSE06": null}, "lowest_site_at_the_interface": {"relaxed_in": "r2SCAN", "place": "the second atomic layer of GaAs", "sort": "in place of Ga", "height_over_the_boundary_A": -1.4, "neighbours": "4 As at 2.57 to 2.60 Å", "replaces_atom": 73}, "partition_energy_eV": {"inside AlAs less inside GaAs": {"r2SCAN": 0.1, "HSE06": 0.1}}, "band_offsets_eV": {"r2SCAN": {"clean": {"valence": -0.5, "conduction": 0.34}}, "HSE06": {"clean": {"valence": -0.5, "conduction": 0.22}}}, "at_a_lower_density_in_r2SCAN": {"dopant_density_in_1e14_per_cm2": 0.78, "segregation_energy_eV": {"from the interior of GaAs": 0.04, "from the interior of AlAs": -0.12}, "band_offset_shift_eV": null, "neighbours_at_the_interface": "4 As at 2.58 to 2.60 Å"}, "sites": [{"relaxed_in": "r2SCAN", "place": "the interior of GaAs", "sort": "in place of Ga", "height_over_the_boundary_A": -15.6, "neighbours": "4 As at 2.57 Å", "replaces_atom": 33, "counts_as_the_interface": false, "energy_eV": {"r2SCAN": -0.03, "HSE06": -0.03}}, {"relaxed_in": "r2SCAN", "place": "the eighth atomic layer of GaAs", "sort": "in place of Ga", "height_over_the_boundary_A": -9.9, "neighbours": "4 As at 2.57 Å", "replaces_atom": 49, "counts_as_the_interface": false, "energy_eV": {"r2SCAN": -0.03}}, {"relaxed_in": "r2SCAN", "place": "the fourth atomic layer of GaAs", "sort": "in place of Ga", "height_over_the_boundary_A": -4.3, "neighbours": "4 As at 2.57 to 2.58 Å", "replaces_atom": 65, "counts_as_the_interface": true, "energy_eV": {"r2SCAN": 0.0}, "band_offset_shift_eV": {"r2SCAN": null}}, {"relaxed_in": "r2SCAN", "place": "the second atomic layer of GaAs", "sort": "in place of Ga", "height_over_the_boundary_A": -1.4, "neighbours": "4 As at 2.57 to 2.60 Å", "replaces_atom": 73, "counts_as_the_interface": true, "energy_eV": {"r2SCAN": 0.0, "HSE06": 0.0}, "band_offset_shift_eV": {"r2SCAN": null, "HSE06": null}}, {"relaxed_in": "r2SCAN", "place": "the first atomic layer of AlAs", "sort": "in place of Al", "height_over_the_boundary_A": 1.4, "neighbours": "4 As at 2.58 to 2.61 Å", "replaces_atom": 81, "counts_as_the_interface": true, "energy_eV": {"r2SCAN": 0.0, "HSE06": 0.0}, "band_offset_shift_eV": {"r2SCAN": null, "HSE06": null}}, {"relaxed_in": "r2SCAN", "place": "the interior of AlAs", "sort": "in place of Al", "height_over_the_boundary_A": 12.8, "neighbours": "4 As at 2.61 Å", "replaces_atom": 113, "counts_as_the_interface": false, "energy_eV": {"r2SCAN": 0.07, "HSE06": 0.07}}], "change_in_an_electrons_potential_energy": {"about": "In r²SCAN, with the dopant on that lowest site: the median over the other atoms in slices of 4 Å, against the deep atoms of GaAs.", "height_over_the_boundary_A": [-25, -22, -18, -14, -10, -6, -2, 1, 6, 10, 14, 18, 22, 26, 28], "eV": [0.02, 0.0, -0.01, -0.01, 0.02, 0.09, 0.21, 0.27, 0.21, 0.18, 0.14, 0.11, 0.08, 0.05, 0.03]}, "why_null": ["For r²SCAN's shift, HSE06's shift, the lower density's shift and a shift in sites: the doped cell has a partly filled band or bent bands, so that the shift depends on where it's read."], "structures": {"about": "Cartesian positions in Å, both relaxed in r²SCAN. The doped one has the lowest site at the interface, and began from PET-MAD's relaxed structure. Atoms count from 1.", "cell": [[8.0147, 0.0, 0.0], [0.0, 8.0147, 0.0], [0.0, 0.0, 56.7718]], "boundary_z": 27.62, "clean": ["Ga -0.001 -0.002 0.704", "Ga -0.001 4.006 0.704", "Ga 4.006 -0.002 0.704", "Ga 4.007 4.006 0.704", "As 2.003 -0.002 2.121", "As 2.003 4.005 2.121", "As 6.010 -0.002 2.120", "As 6.010 4.005 2.121", "Ga 2.002 2.001 3.537", "Ga 2.002 6.009 3.536", "Ga 6.009 2.002 3.537", "Ga 6.010 6.009 3.536", "As -0.002 2.002 4.952", "As -0.002 6.009 4.953", "As 4.005 2.003 4.953", "As 4.006 6.010 4.952", "Ga -0.002 -0.002 6.369", "Ga -0.003 4.005 6.369", "Ga 4.004 -0.001 6.369", "Ga 4.004 4.007 6.369", "As 2.001 0.000 7.786", "As 2.001 4.007 7.786", "As 6.008 0.000 7.785", "As 6.008 4.008 7.785", "Ga 1.999 2.004 9.203", "Ga 2.000 6.011 9.202", "Ga 6.006 2.004 9.202", "Ga 6.007 6.011 9.202", "As -0.005 2.006 10.618", "As -0.004 6.013 10.618", "As 4.003 2.006 10.619", "As 4.004 6.014 10.618", "Ga -0.006 0.002 12.034", "Ga -0.006 4.010 12.035", "Ga 4.001 0.003 12.035", "Ga 4.001 4.011 12.035", "As 1.997 0.006 13.452", "As 1.998 4.013 13.452", "As 6.005 0.006 13.451", "As 6.005 4.013 13.451", "Ga 1.996 2.009 14.869", "Ga 1.997 6.017 14.868", "Ga 6.003 2.010 14.867", "Ga 6.005 6.017 14.868", "As -0.009 2.012 16.284", "As -0.007 6.018 16.284", "As 4.000 2.010 16.284", "As 4.001 6.019 16.284", "Ga -0.007 0.007 17.700", "Ga -0.007 4.015 17.701", "Ga 4.000 0.007 17.702", "Ga 4.000 4.014 17.700", "As 1.996 0.008 19.118", "As 1.997 4.015 19.118", "As 6.005 0.008 19.117", "As 6.003 4.016 19.117", "Ga 1.999 2.011 20.534", "Ga 1.999 6.019 20.534", "Ga 6.005 2.012 20.533", "Ga 6.006 6.020 20.534", "As -0.005 2.010 21.950", "As -0.005 6.018 21.950", "As 4.003 2.010 21.950", "As 4.003 6.017 21.951", "Ga -0.002 0.006 23.367", "Ga -0.002 4.014 23.366", "Ga 4.005 0.006 23.367", "Ga 4.005 4.013 23.367", "As 2.002 0.004 24.782", "As 2.001 4.011 24.782", "As 6.009 0.003 24.782", "As 6.009 4.012 24.782", "Ga 2.006 2.007 26.199", "Ga 2.006 6.014 26.198", "Ga 6.014 2.007 26.198", "Ga 6.013 6.014 26.199", "As 0.002 2.005 27.621", "As 0.003 6.012 27.620", "As 4.010 2.005 27.621", "As 4.009 6.013 27.621", "Al 0.005 0.001 29.037", "Al 0.005 4.009 29.037", "Al 4.012 0.001 29.038", "Al 4.012 4.008 29.037", "As 2.008 -0.002 30.459", "As 2.008 4.005 30.459", "As 6.016 -0.002 30.459", "As 6.016 4.006 30.459", "Al 2.010 2.001 31.881", "Al 2.010 6.008 31.881", "Al 6.017 2.002 31.881", "Al 6.017 6.009 31.881", "As 0.006 2.000 33.304", "As 0.006 6.007 33.303", "As 4.014 1.999 33.304", "As 4.014 6.007 33.304", "Al 0.007 -0.004 34.725", "Al 0.006 4.004 34.726", "Al 4.014 -0.004 34.726", "Al 4.013 4.003 34.726", "As 2.010 -0.005 36.148", "As 2.010 4.002 36.148", "As 6.018 -0.005 36.148", "As 6.017 4.002 36.148", "Al 2.009 1.999 37.570", "Al 2.009 6.006 37.570", "Al 6.017 1.998 37.570", "Al 6.016 6.006 37.570", "As 0.005 1.999 38.992", "As 0.005 6.006 38.992", "As 4.013 1.999 38.992", "As 4.012 6.006 38.992", "Al 0.003 -0.005 40.415", "Al 0.003 4.003 40.414", "Al 4.011 -0.005 40.414", "Al 4.011 4.002 40.414", "As 2.007 -0.004 41.837", "As 2.007 4.003 41.836", "As 6.014 -0.004 41.837", "As 6.014 4.003 41.836", "Al 2.005 1.999 43.259", "Al 2.005 6.006 43.259", "Al 6.012 2.000 43.259", "Al 6.012 6.007 43.259", "As 0.001 2.001 44.681", "As 0.001 6.008 44.681", "As 4.009 2.000 44.681", "As 4.009 6.008 44.681", "Al -0.001 -0.003 46.103", "Al -0.001 4.005 46.103", "Al 4.007 -0.003 46.103", "Al 4.007 4.004 46.103", "As 2.002 -0.001 47.525", "As 2.003 4.005 47.525", "As 6.011 -0.002 47.526", "As 6.010 4.006 47.525", "Al 2.002 2.002 48.948", "Al 2.002 6.009 48.947", "Al 6.009 2.002 48.948", "Al 6.010 6.010 48.948", "As -0.002 2.003 50.370", "As -0.001 6.010 50.370", "As 4.006 2.003 50.370", "As 4.006 6.010 50.370", "Al -0.001 -0.001 51.793", "Al -0.001 4.007 51.792", "Al 4.006 -0.001 51.792", "Al 4.006 4.007 51.792", "As 2.002 -0.001 53.215", "As 2.002 4.007 53.215", "As 6.009 -0.001 53.215", "As 6.010 4.006 53.215", "Al 2.002 2.003 54.637", "Al 2.002 6.010 54.637", "Al 6.010 2.003 54.637", "Al 6.010 6.010 54.637", "As -0.002 2.002 56.054", "As -0.001 6.009 56.054", "As 4.006 2.002 56.054", "As 4.006 6.010 56.054"], "doped": ["Ga -0.002 0.002 0.688", "Ga -0.002 4.009 0.688", "Ga 4.006 0.002 0.688", "Ga 4.006 4.009 0.688", "As 2.002 0.002 2.104", "As 2.002 4.009 2.104", "As 6.009 0.002 2.104", "As 6.009 4.009 2.104", "Ga 2.002 2.006 3.516", "Ga 2.002 6.013 3.516", "Ga 6.009 2.006 3.516", "Ga 6.009 6.013 3.516", "As -0.002 2.006 4.932", "As -0.002 6.013 4.933", "As 4.005 2.006 4.932", "As 4.005 6.013 4.933", "Ga -0.002 0.002 6.345", "Ga -0.002 4.009 6.345", "Ga 4.005 0.002 6.345", "Ga 4.005 4.009 6.345", "As 2.002 0.002 7.762", "As 2.002 4.009 7.762", "As 6.009 0.003 7.761", "As 6.009 4.009 7.761", "Ga 2.002 2.006 9.176", "Ga 2.002 6.013 9.175", "Ga 6.009 2.006 9.175", "Ga 6.009 6.013 9.173", "As -0.003 2.006 10.592", "As -0.003 6.013 10.590", "As 4.006 2.006 10.592", "As 4.006 6.013 10.590", "Ga -0.003 0.001 12.005", "Ga -0.003 4.011 12.005", "Ga 4.007 0.001 12.005", "Ga 4.007 4.011 12.005", "As 2.002 -0.001 13.418", "As 2.002 4.012 13.417", "As 6.009 0.000 13.422", "As 6.009 4.011 13.422", "Ga 2.002 2.006 14.826", "Ga 2.002 6.013 14.837", "Ga 6.009 2.005 14.836", "Ga 6.009 6.013 14.841", "As 0.003 2.005 16.242", "As 0.000 6.013 16.253", "As 4.001 2.005 16.242", "As 4.003 6.013 16.253", "Ga 0.004 0.008 17.665", "Ga 0.005 4.003 17.665", "Ga 4.000 0.007 17.665", "Ga 4.000 4.003 17.665", "As 2.002 0.006 19.085", "As 2.002 4.004 19.085", "As 6.009 0.018 19.062", "As 6.010 3.993 19.062", "Ga 2.003 2.005 20.519", "Ga 2.002 6.012 20.504", "Ga 6.010 2.005 20.511", "Ga 6.010 6.013 20.445", "As -0.005 2.004 21.927", "As -0.031 6.012 21.869", "As 4.010 2.005 21.927", "As 4.036 6.012 21.869", "Ga -0.012 -0.026 23.331", "Ga -0.013 4.035 23.331", "Ga 4.019 -0.025 23.331", "Ga 4.017 4.035 23.331", "As 2.003 -0.080 24.674", "As 2.002 4.091 24.674", "As 6.010 0.007 24.771", "As 6.010 4.004 24.771", "Cd 2.001 2.004 26.221", "Ga 2.003 6.012 26.187", "Ga 6.010 2.006 26.232", "Ga 6.010 6.013 26.196", "As -0.090 2.006 27.716", "As 0.000 6.013 27.622", "As 4.094 2.006 27.715", "As 4.006 6.013 27.622", "Al -0.027 -0.004 29.073", "Al -0.027 4.015 29.073", "Al 4.033 -0.004 29.073", "Al 4.033 4.015 29.073", "As 2.003 -0.002 30.472", "As 2.003 4.014 30.472", "As 6.010 -0.029 30.529", "As 6.010 4.041 30.529", "Al 2.003 2.006 31.891", "Al 2.003 6.013 31.900", "Al 6.010 2.006 31.904", "Al 6.010 6.013 31.963", "As 0.004 2.006 33.326", "As 0.016 6.013 33.350", "As 4.002 2.006 33.326", "As 3.990 6.013 33.350", "Al 0.005 0.008 34.754", "Al 0.005 4.004 34.754", "Al 4.001 0.008 34.754", "Al 4.001 4.004 34.754", "As 2.003 0.007 36.182", "As 2.003 4.004 36.182", "As 6.010 0.004 36.171", "As 6.010 4.007 36.170", "Al 2.003 2.006 37.602", "Al 2.003 6.013 37.592", "Al 6.010 2.006 37.591", "Al 6.010 6.013 37.587", "As -0.004 2.006 39.017", "As -0.003 6.013 39.012", "As 4.009 2.006 39.017", "As 4.008 6.013 39.012", "Al -0.002 0.001 40.432", "Al -0.002 4.011 40.432", "Al 4.007 0.001 40.432", "Al 4.007 4.011 40.432", "As 2.002 0.001 41.852", "As 2.002 4.010 41.853", "As 6.010 0.001 41.855", "As 6.010 4.010 41.855", "Al 2.002 2.006 43.269", "Al 2.002 6.013 43.271", "Al 6.010 2.006 43.271", "Al 6.010 6.013 43.272", "As -0.001 2.006 44.692", "As -0.001 6.013 44.693", "As 4.006 2.006 44.692", "As 4.005 6.013 44.693", "Al -0.001 0.002 46.109", "Al -0.001 4.009 46.110", "Al 4.006 0.002 46.109", "Al 4.006 4.009 46.109", "As 2.002 0.002 47.531", "As 2.002 4.009 47.531", "As 6.010 0.002 47.531", "As 6.010 4.009 47.531", "Al 2.002 2.006 48.948", "Al 2.002 6.013 48.948", "Al 6.009 2.006 48.948", "Al 6.009 6.013 48.948", "As -0.002 2.006 50.370", "As -0.002 6.013 50.370", "As 4.006 2.006 50.370", "As 4.006 6.013 50.370", "Al -0.002 0.002 51.787", "Al -0.002 4.009 51.787", "Al 4.006 0.002 51.787", "Al 4.006 4.009 51.787", "As 2.002 0.002 53.209", "As 2.002 4.009 53.209", "As 6.009 0.002 53.209", "As 6.009 4.009 53.209", "Al 2.002 2.006 54.626", "Al 2.002 6.013 54.626", "Al 6.009 2.006 54.626", "Al 6.009 6.013 54.626", "As -0.002 2.006 56.042", "As -0.002 6.013 56.042", "As 4.006 2.006 56.042", "As 4.006 6.013 56.042"]}, "run_times": ["r²SCAN relaxation in our DFT code, 19 runs (160 atoms): 205 to 722 s each on 16 vCPUs (AMD EPYC, Intel Xeon).", "search of the dopant's sites with the learned potential PET-MAD (160 atoms): 126 s on 16 vCPUs (Intel Xeon).", "r²SCAN single point in our DFT code, 12 runs (2 to 160 atoms): 5 to 116 s each on 16 vCPUs (AMD EPYC).", "r²SCAN single point in our DFT code, 13 runs (160 atoms): 220 to 415 s each on 32 vCPUs (AMD EPYC).", "r²SCAN relaxation in our DFT code, 5 runs (160 to 320 atoms): 137 to 464 s each on 32 vCPUs (AMD EPYC).", "r²SCAN single point in our DFT code, 5 runs (160 to 320 atoms): 299 to 970 s each on 60 vCPUs (Intel Xeon).", "HSE06 single point in our DFT code (160 atoms): 223 s on 60 vCPUs (Intel Xeon).", "HSE06 single point in our DFT code, 9 runs (160 atoms): 149 to 198 s each on 32 vCPUs (AMD EPYC).", "HSE06 single point in our DFT code, 2 runs (2 atoms): 8 to 9 s each on 16 vCPUs (AMD EPYC).", "r²SCAN band edges of a bulk crystal in our DFT code, 4 runs (2 atoms): 2 to 7 s each on 16 vCPUs (AMD EPYC).", "HSE06 band edges of a bulk crystal in our DFT code, 2 runs (2 atoms): 8 to 9 s each on 16 vCPUs (AMD EPYC)."]}